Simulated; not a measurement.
{"formula": "La4Ag3Si", "space_group": "P4/mmm", "property": "plasma frequency and Fermi velocity", "method": {"name": "r²SCAN", "program": "The DFT code and BoltzTraP2 26.3.1", "known_error": "In our tests on 28 metals, its plasma frequencies missed the measured ones by 13% in the median and were mostly too high, most of all in the magnets Fe and FeSn, at 1.7 and 2.6 times the measured."}, "notes": ["BoltzTraP2 interpolated the bands from 603 irreducible k-points. The sums over the Fermi surface are at 300 K, without spin–orbit coupling. The plasma frequency is Drude's, unscreened. All electrons are taken to have one mean free path λ, which isn't calculated. Correlations that make electrons heavier are left out.", "These are the figures of the magnetic order that is given, and can change much with that order."], "caution": "The crystal's structure or ground state is in some doubt; see the notes after the results.", "values": {"plasma_frequency_eV": 3.1, "rms_fermi_velocity_1e5_m_per_s": 3.56, "resistivity_times_mean_free_path_1e-16_ohm_m2": 20.1, "lowest_plasma_frequency_eV": 2.22, "highest_plasma_frequency_eV": 3.46, "resistivity_times_mean_free_path_along_best_axis_1e-16_ohm_m2": 16.7, "resistivity_times_mean_free_path_along_worst_axis_1e-16_ohm_m2": 34.2, "spin_polarisation_of_current_percent": -12}, "structure": {"cell": {"a": 3.845, "c": 14.762}, "sites": [["La", "2g", 0, 0, 0.1296], ["La", "2g", 0, 0, 0.3909], ["Ag", "1c", 0.5, 0.5, 0], ["Ag", "2h", 0.5, 0.5, 0.2522], ["Si", "1d", 0.5, 0.5, 0.5]], "relaxed_in": "r²SCAN", "starting_structure": "a calculated one from the Alexandria database"}, "ground_state": {"method": "r²SCAN", "program": "dft", "energy_above_hull_meV_per_atom": 63, "magnetic_order": "ferromagnetic", "kind_of_order_is_decided_in_this_method": false}, "notes_on_the_results": {"notes": ["The plasma frequency is 3.46 eV in the ab plane and 2.22 along c, with a root mean square of 3.10.", "The resistivity times λ is 16.7 × 10⁻¹⁶ Ω m² in the ab plane and 34.2 along c, with a harmonic mean of 20.1.", "The mean plasma frequency is 2.06 eV for the majority spin and 2.32 eV for the minority spin, which add in squares. In these sums the two spins have 0.49 and 0.31 states per eV and atom, with root-mean-square velocities of 3.01 and 4.28 × 10⁵ m/s. With one relaxation time, the current's spin polarisation is 12%, in favour of the minority spin.", "The remaining notes are on the crystal's structure and ground state.", "The magnetic order is undecided, since the lowest states are too close to rank with confidence. DFT often gives a metal weak moments that the real one lacks, so this one's may not be real."]}, "run_times": {"this_property": ["r²SCAN single point with band energies, 7 runs (8 atoms, 392 k-points, spin-polarised): from 23 s (bands at 110 k-points) to 45 s (bands at 603 k-points) on 16 vCPUs, summing to 4.0 min.", "BoltzTraP2, band interpolation and Boltzmann transport, 4 runs (8 atoms): from 5 s (14 bands, 45 irreducible k-points) to 7 s (16 bands, 603 irreducible k-points) on 4 vCPUs (Intel Xeon), summing to 24 s.", "Together these used 66 vCPU-minutes."]}}